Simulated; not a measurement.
{"formula": "ScSeCl", "space_group": "P4_2/mmc", "property": "effective masses", "method": {"name": "r²SCAN+rVV10 without spin–orbit coupling or phonons, as the bare bands' conductivity masses, averaged over each edge's carriers at 300 K", "program": "The DFT code and BoltzTraP2 26.3.1", "known_error": "In our tests against HSE06 with spin–orbit coupling, r²SCAN's mean masses were 8% off for the electrons of 12 semiconductors and 13% off for the holes of nine, which were mostly too light."}, "notes": ["A carrier's mass is the harmonic mean over directions.", "The distance to the next band is the least at one k-point, among the states within 0.1 eV of the edge.", "The remaining notes are on the crystal's structure and ground state.", "The gap in r²SCAN+rVV10 is typically 20 to 30% too narrow, by our tests."], "caution": "Some of these results are doubtful; see the notes after them.", "structure": {"cell": {"a": 7.522, "c": 5.365}, "sites": [["Sc", "4j", 0.2587, 0, 0], ["Se", "4l", 0.2481, 0, 0.5], ["Cl", "4k", 0.2286, 0.5, 0.5]], "relaxed_in": "r²SCAN+rVV10", "starting_structure": "a calculated one from the Alexandria database"}, "values": {"electron_mass_mₑ": 0.62, "electron_masses_by_direction_mₑ": {"in the ab plane": 1.1, "along c": 0.33}, "electron_density_of_states_mass_mₑ": 0.71, "effective_density_of_conduction_states_at_300_K_per_cm3": 1.5e+19, "conduction_bottom_at": "Γ", "distance_to_the_next_conduction_band_eV": 0.39, "hole_mass_mₑ": 0.93, "hole_masses_by_direction_mₑ": {"in the ab plane": 0.8, "along c": 1.4}, "hole_density_of_states_mass_mₑ": 2.8, "effective_density_of_valence_states_at_300_K_per_cm3": 1.1e+20, "valence_top_at": "X", "distance_to_the_next_valence_band_eV": 0.0}, "ground_state": {"method": "r²SCAN+rVV10", "program": "dft", "energy_above_hull_meV_per_atom": 19, "magnetic_order": "none"}, "notes_on_the_results": {"notes": ["With spin–orbit coupling the valence top is at Γ, so the holes' masses may differ from these.", "The remaining notes are on the crystal's structure and ground state.", "Another structure of this formula, one from Alexandria in space group Pmmn, lies 6 meV per atom below the crystal."]}, "run_times": {"this_property": ["r²SCAN+rVV10 single point with band energies (12 atoms, 45 k-points, bands at 27 k-points): 13 s on 4 vCPUs (Intel Xeon).", "r²SCAN+rVV10 single point with band energies, 5 runs (12 atoms, 45 k-points): from 8 s (bands at 251 k-points) to 22 s (bands at 320 k-points) on 16 vCPUs, summing to 67 s.", "BoltzTraP2, band interpolation and Boltzmann transport (12 atoms, 5 bands, 589 irreducible k-points): 12 s on 4 vCPUs (AMD EPYC).", "Together these used 20 vCPU-minutes."]}}